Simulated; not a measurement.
{"formula": "Ti2MnCo9", "space_group": "R3m", "property": "electric field gradients and quadrupole couplings", "method": {"name": "r²SCAN", "program": "dft", "known_error": "In our tests on 74 crystals, none a known magnet or with a U, 83 quadrupole couplings lay typically 10% from the measured ones, but small ones can be far off, and in four salts with nearly degenerate d orbitals Fe's Mössbauer splittings were mostly 1.6 to 3 times too large."}, "notes": ["The gradients are for atoms at rest. Vzz is the tensor's principal value of largest size. A coupling is the size of eQVzz/h, for the isotope's tabulated quadrupole moment Q (Stone, IAEA, INDC(NDS)-0833, 2021). A site's number counts its element's sites in the structure's order.", "The gradients are those of the magnetic state, whose order, uneven filling of the orbitals or slight distortion can give a site a gradient or an asymmetry that the structure's symmetry forbids. Where it makes a site's atoms differ, the largest is given. An NQR line leaves out the hyperfine field of that order, which would split it.", "The remaining notes are on the crystal's structure and ground state.", "r²SCAN puts the magnetic metals Cr, Fe and Co too low in energy beside many of their compounds, so one that has been made can seem unstable, most of all where that element is among its competing phases.", "r²SCAN can give a metal moments that are too large, or that the real one lacks, and can choose the wrong order."], "caution": "Some of these results are doubtful; see the notes after them.", "structure": {"cell": {"a": 5.061, "c": 18.969}, "sites": [["Ti", "3a", 0, 0, 0], ["Ti", "3a", 0, 0, 0.2322], ["Mn", "3a", 0, 0, 0.4374], ["Co", "9b", 0.1632, 0.8368, 0.5549], ["Co", "9b", 0.1646, 0.8354, 0.7828], ["Co", "9b", 0.174, 0.826, 0.3339]], "relaxed_in": "r²SCAN", "starting_structure": "a calculated one, made by putting other elements into a structure from the Materials Project or the Crystallography Open Database and relaxing it with the learned potential PET-OMat"}, "values": {"sites": {"Ti1": {"Vzz_1e21_V_per_m2": -0.82, "asymmetry": 0.0, "isotope": "49Ti", "quadrupole_coupling_size_MHz": 4.9, "highest_NQR_line_MHz": 1.05}, "Ti2": {"Vzz_1e21_V_per_m2": -0.77, "asymmetry": 0.0, "isotope": "49Ti", "quadrupole_coupling_size_MHz": 4.58, "highest_NQR_line_MHz": 0.981}, "Mn": {"Vzz_1e21_V_per_m2": null}, "Co1": {"Vzz_1e21_V_per_m2": 2.53, "asymmetry": 0.36, "Vzz_axis": "at 43° to its shortest bond (to Co)", "isotope": "59Co", "quadrupole_coupling_size_MHz": 25.7, "highest_NQR_line_MHz": 5.44}, "Co2": {"Vzz_1e21_V_per_m2": -3.63, "asymmetry": 0.68, "Vzz_axis": "at right angles to c (towards a neighbouring Mn)", "isotope": "59Co", "quadrupole_coupling_size_MHz": 36.8, "highest_NQR_line_MHz": 7.5}, "Co3": {"Vzz_1e21_V_per_m2": -4.18, "asymmetry": 0.82, "Vzz_axis": "at 33° to its shortest bond (to Co)", "isotope": "59Co", "quadrupole_coupling_size_MHz": 42.5, "highest_NQR_line_MHz": 8.45}}}, "ground_state": {"method": "r²SCAN", "program": "dft", "energy_above_hull_meV_per_atom": 152, "magnetic_order": "ferrimagnetic"}, "notes_on_the_results": {"notes": ["In 10²¹ V/m², Vzz comes out as −0.08 (asymmetry 0.00) at Mn. That isn't given as a value, since it changes much with the k-points.", "By Löwdin's projections, Co1's d orbitals hold 7.80 electrons, and dxy + dx²−y² − (dxz + dyz)/2 − dz² is +0.18, with z along the axis of Vzz; Co2's d orbitals hold 7.79 electrons, and dxy + dx²−y² − (dxz + dyz)/2 − dz² is −0.12, with z along the axis of Vzz; Co3's d orbitals hold 7.85 electrons, and dxy + dx²−y² − (dxz + dyz)/2 − dz² is −0.07, with z along the axis of Vzz. These counts move charge from anions to cations, so they compare only between sites with like neighbours, and to about 0.03 electron. A positive imbalance makes Vzz more positive, but uneven p orbitals, which aren't counted, often outweigh it.", "At Ti1 and Ti2, a coarser mesh of k-points may change the gradient by up to a quarter, or by 0.04 × 10²¹ V/m² where it is small.", "Where the asymmetry is near 1, Vzz's sign and axis say little."]}, "run_times": {"this_property": ["r²SCAN single point with electric field gradients, 2 runs (12 atoms, spin-polarised): 1.9 min (700 k-points) and 4.3 min (1,600 k-points) on 16 vCPUs (Intel Xeon).", "r²SCAN single point (12 atoms, 700 k-points, spin-polarised): 97 s on 16 vCPUs (Intel Xeon).", "Together these used 2.1 vCPU-hours."]}}